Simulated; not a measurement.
{"formula": "Mn2ScO6", "space_group": "P-31m", "property": "magnetic ground state among collinear orders", "method": {"name": "r²SCAN+U (U = 1.7 eV on Mn)", "program": "dft", "known_error": "On oxides and halides with a U in our tests, it told rightly whether a magnet has a net moment or is an antiferromagnet in 158 of 184, missed measured ordered moments by 0.3 μB on average, and gave an order to 10 of 11 that really have none. Its competing phases and elements may have used one too. Put on one zero, their energies agreed within 0.13 meV per atom in nine of ten, but about one magnetic run in fifty ended in another state."}, "notes": ["The moments are spins alone, and a site's is that within a sphere whose radius is about 0.4 of its atom's shortest bond.", "The polarisation is averaged over about 0.1 eV."], "caution": "Some of these results are doubtful; see the notes after them.", "values": {"magnetic_order": "ferromagnetic", "kind_of_order_is_decided_in_this_method": true, "net_moment_μB_per_formula_unit": 5.0, "magnetisation_T": 0.63, "site_moments_μB": {"Mn": 2.54, "Sc": 0.03, "O": -0.14}, "spin_polarisation_at_fermi_level_percent": 100, "whole_band_gap_of_the_insulating_spin_eV": 3.42, "list_of_orders": [{"order": "parallel spins", "energy_meV_per_magnetic_atom": 0}, {"order": "spins opposed in none of the Mn–Mn pairs at 2.81 Å and half at 4.49 Å", "energy_meV_per_magnetic_atom": 32}, {"order": "spins opposed in 1/3 of the Mn–Mn pairs at 2.81 Å and none at 4.49 Å", "energy_meV_per_magnetic_atom": 49}, {"order": "spins opposed in 2/3 of the Mn–Mn pairs at 2.81 Å and all at 4.49 Å", "energy_meV_per_magnetic_atom": 54}, {"order": "spins opposed in all of the Mn–Mn pairs at 2.81 Å and none at 4.49 Å", "energy_meV_per_magnetic_atom": 60}]}, "structure": {"cell": {"a": 4.874, "c": 4.491}, "sites": [["Mn", "2c", "1/3", "2/3", 0], ["Sc", "1b", 0, 0, 0.5], ["O", "6k", 0.3553, 0, 0.2279]], "relaxed_in": "r²SCAN+U (U = 1.7 eV on Mn)", "starting_structure": "a calculated one from the Alexandria database"}, "ground_state": {"method": "r²SCAN+U", "program": "dft", "energy_above_hull_meV_per_atom": 82}, "notes_on_the_results": {"notes": ["By their coarse meshes of k-points, the list's energies can be several meV off.", "This is the lowest state found from 19 collinear starts. The list's distances and energies, per Mn, are from rougher runs with fewer k-points, on the structure relaxed from parallel spins. With the two compared states relaxed and with the full k-points, the best other state of short period lies 34 meV per Mn higher. An order that turns over less often, as with two layers up and two down, lies closer to parallel spins, at +24 meV per Mn with the full k-points, but isn't counted as the best other state. The list leaves out further states, from +60 up.", "The electrons with a U may settle in several states, and this is the lowest that a search found in this cell.", "It is a half-metal, with its gap in the minority spin.", "The crystal comes out as a metal with its U, which suits insulators: a U favours moments, and an order of charges or orbitals that would open a gap can be missed."]}}